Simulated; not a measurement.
{"formula": "LaYGaAl", "space_group": "F-43m", "property": "optical response and colour of a metal", "method": {"name": "r²SCAN", "program": "dft", "known_error": "In our tests on 21 metals, its reflectance near 633 nm missed the measured one by 4 percentage points in the median, but by 19 to 28 in copper, TiN and AuAl₂, and in an earlier test by 38 in VN."}, "notes": ["The spectrum is that of independent particles, without local fields or spin–orbit coupling. The free electrons' damping isn't calculated, but taken as 0.1 eV. The transitions between bands are smeared by 0.1 eV, and their lifetimes, which would smooth peaks and dips, are left out.", "A reflectance is a flat surface's at normal incidence, and the colour is that of its mirror reflection in daylight. They and ε are means over polarisations. The film is free-standing and has that mean ε, and the sunlight is AM1.5G. The sphere is far smaller than the wavelength, and a value for a range is a mean over photon energy.", "r²SCAN misplaces the f levels of La, so the transitions from or to them are unreliable.", "The lowest plasmon is taken as the first energy at which ε₁ rises through zero with an ε₂ under 2, or under 5 if that zero is sharp. The strongest peak of energy loss can lie far higher. Over 8 eV ε₁ often grazes zero, so the plasmon can be many eV wide, and another zero could have counted. Its energy hasn't been tested against measurement."], "structure": {"cell": {"a": 7.385}, "sites": [["La", "4a", 0, 0, 0], ["Y", "4b", 0.5, 0.5, 0.5], ["Ga", "4c", 0.25, 0.25, 0.25], ["Al", "4d", 0.75, 0.75, 0.75]], "relaxed_in": "r²SCAN", "starting_structure": "a calculated one from the Alexandria database"}, "values": {"unscreened_plasma_energy_of_free_electrons_eV": 3.84, "lowest_plasmon_eV": 12.91, "interband_onset_eV": 0.42, "reflectance_percent": {"450 nm": 62, "550 nm": 61, "633 nm": 63, "650 nm": 63}, "permittivity_at_633_nm": {"ε1": -5.8, "ε2": 28}, "interband_ε2": {"0.5 eV": 3.0, "0.75 eV": 17, "1 eV": 27, "1.25 eV": 41, "1.5 eV": 49, "2 eV": 27, "3 eV": 14, "5 eV": 4.4}, "plasmonic_quality_−ε1/ε2_at_633_nm": 0.21, "colour_CIELAB": {"L*": 83, "a*": 1, "b*": 0, "C*": 1}, "sunlight_absorbed_by_an_opaque_piece_percent": 39, "daylight_through_a_10_nm_film_percent": 17, "absorption_of_a_small_sphere_in_water_um2_per_um3": {"400 to 700 nm": 13, "700 to 1350 nm": 2.8}, "mean_interband_ε2_from_800_to_2500_nm": 29}, "ground_state": {"method": "r²SCAN", "program": "dft", "energy_above_hull_meV_per_atom": 109, "magnetic_order": "none"}, "notes_on_the_results": {"notes": ["The mean ε₁ first rises through zero at 0.56 eV, but with an ε₂ of 14 that is too damped to count as a plasmon. The lowest zero that is sharp, or has little loss, is the plasmon at 12.91 eV.", "Up to 8 eV, the mean ε₂ of the transitions between bands has local peaks of 53 at 1.4 eV and 7.0 at 6.2 eV. It first reaches 1 at 0.42 eV. A clear window, in which it stays under 1 just above the plasmon, is looked for only where the plasmon lies under 5 eV.", "Between 0.5 and 5 eV, a small sphere of it in water absorbs with its most prominent peak at 4.70 eV, where its cross-section for each volume is 120 μm² per μm³ and ε is −3.0 + 4.1i. The sphere's plasmon needs ε₁ near −3.5 and a small ε₂."]}, "run_times": {"this_property": ["r²SCAN single point with independent-particle optics (4 atoms, 9×9×9 k-mesh, 66 bands, k·p interpolation between the k-points): 25 s on 4 vCPUs (Intel Xeon)."]}}